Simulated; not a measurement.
{"formula": "CsTa3O6(SeO3)2", "space_group": "P-3m1", "property": "the gap in a hybrid that is tuned to an exact condition in this crystal", "method": {"name": "an optimally tuned hybrid, starting from the crystal as relaxed in r²SCAN", "program": "Our DFT code; Quantum ESPRESSO 7.5 and the patched development version 8.0dev_s227 for the tuning; Wannier90 4.0.3", "run_in": "an optimally tuned hybrid with spin–orbit coupling", "in_general": "It is a PBE-based variant of Wing et al.'s hybrid (arXiv:2012.03278). Exact exchange has a share 1/ε∞ at long range. At short range it is tuned until removing an electron from a valence Wannier function costs its level's depth. Elements beyond Ni bring spin–orbit coupling. On 16 simple solids' measured cells, ours missed measured gaps by 0.13 eV on average, 0.4 at worst, allowing for omitted zero-point motion. Quantum ESPRESSO gives the energies, Wannier90 the function, pydefect the images' term and our DFT code the bands. Our own scripts find the share and the function's level and spread, and take spin–orbit coupling and off-mesh edges from a simpler hybrid.", "caveats": ["With r²SCAN's permittivity in place of a hybrid's, this version's gaps lay 0.1 eV under the published method's on average in 16 solids, and 0.3 eV under at most."]}, "notes": ["The crystal as relaxed in r²SCAN was calculated, with no atom moved, in a hybrid based on PBE whose share of exact exchange changes smoothly with the distance between electrons, from one value to another, and is half-way at 1.3 Å. That distance, set by a range parameter of 0.2 per bohr, is held fixed. Quantum ESPRESSO and Wannier90 tuned the share, and our DFT code gave the bands.", "None of the solids behind this hybrid's stated error has an element beyond Ba, so its error here may be larger."], "values": {"band_gap_by_the_optimally_tuned_hybrid_in_eV": 4.85, "excess_of_the_least_direct_gap_over_the_band_gap_by_the_optimally_tuned_hybrid_in_eV": 0, "tuned_share_of_exact_exchange_at_short_range_in_%": 23.4, "spread_of_the_Wannier_function_that_it's_tuned_on_in_Å²": 1.13}, "structure": {"cell": {"a": 5.549, "c": 10.662}, "sites": [["Cs", "1a", 0, 0, 0], ["Ta", "1b", 0, 0, 0.5], ["Ta", "2d", "1/3", "2/3", 0.3016], ["Se", "2d", "1/3", "2/3", 0.7501], ["O", "6i", 0.1658, 0.8342, 0.3918], ["O", "6i", 0.4925, 0.5075, 0.8233]], "relaxed_in": "r²SCAN", "starting_structure": "a measured one from the Crystallography Open Database"}, "notes_on_the_results": {"notes": ["At long range the share is 26.1%, the inverse of the electronic permittivity, which by perturbation theory in r²SCAN is 3.83, the mean of the principal values 2.98, 4.26 and 4.26.", "The share at short range was tuned on a Wannier function of the topmost isolated valence bands (39 per formula unit). Of the functions nearest to O, which make up 100% of the levels near the valence top, it had the highest mean level in a first trial. Its centre is at O, and its spread is 1.13 Å².", "In exact theory, taking an electron out of the highest filled level costs just that level's depth. A solid's bands are too spread out to show whether a hybrid obeys this, so it is asked of the function. In a cell of 54 atoms, with 0.55 eV added for the hole's periodic images, taking the electron out cost 0.01 eV more than the depth at a share of 23%, and 0.26 eV less than the depth at a share of 30%. A straight line through those gives the tuned share, 23.4%. An error of a tenth in the images' term would move that by 1.4 points.", "Band gap in the tuned hybrid, with spin–orbit coupling: 4.85 eV, direct, at Γ. Without the coupling the band gap is 4.92 eV."]}, "run_times": {"this_calculation": ["Our DFT code, r²SCAN DFPT permittivity and Born charges with their ground state (18 atoms, 48 k-points, 48-point k-mesh for the density and further k-points of its own for the field's response): 12 s on 16 vCPUs (AMD EPYC).", "pydefect, image-charge correction: 2 s on 4 vCPUs (Intel Xeon).", "Our DFT code, PBE-based global hybrid single point with band energies (18 atoms, 36 k-points, bands at 4 k-points): 2.9 min on 16 vCPUs (Intel Xeon).", "Our DFT code, range-separated hybrid single point (18 atoms, 36 k-points): 79 s on 16 vCPUs (Intel Xeon).", "Our DFT code, r²SCAN+SOC single point with band energies (18 atoms, 36 k-points, with a search for the band edges over many further k-points): 13 s on 16 vCPUs (Intel Xeon).", "Our DFT code, PBE-based global hybrid+SOC single point (18 atoms, 36 k-points): 8.7 min on 16 vCPUs (Intel Xeon)."]}}